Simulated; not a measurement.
{"formula": "TaRhP", "space_group": "Pnma", "property": "relaxed structure and formation energy", "method": {"name": "r²SCAN", "program": "dft", "known_error": "On compounds other than oxides and halides in our tests, it missed measured formation enthalpies by 0.06 eV per atom and volumes by 1.6% on average. Its competing phases and elements may have used any of our builds. Put on one zero, their energies agreed within 0.13 meV per atom in nine of ten, but about one magnetic run in fifty ended in another state."}, "notes": ["The values with spin–orbit coupling rest on a further run, with no atom moved. All the others leave it out.", "The hull is built from a list of measured and predicted phases of these elements, in the same method. Most of those were relaxed by a learned potential and then loosely by DFT, which in a few left the potential's cell as it was.", "In our tests the cohesive energies of 22 transition metals missed by 0.4 eV per atom on average, and a compound carries its elements' errors in proportion.", "The states at the Fermi level are averaged over about 0.1 eV.", "The formation energy is relative to bcc Ta, fcc Rh and black P (measured enthalpies usually start from red P or else from white P, which lies higher).", "Our list of phases has no other structure of this formula, so none was compared."], "caution": "Some of these results are doubtful; see the notes after them.", "values": {"formation_energy_eV_per_atom": -0.858, "energy_above_hull_meV_per_atom": 32, "cohesive_energy_eV_per_atom": 6.45, "band_gap_eV": 0.0, "states_at_fermi_level_per_eV_per_atom": 0.56, "unenhanced_sommerfeld_coefficient_mJ_per_K2_per_mol_of_atoms": 1.32, "density_g_per_cm3": 12.39, "volume_Å3_per_atom": 14.07, "magnetic_order": "none", "formation_energy_with_spin_orbit_eV_per_atom": -0.852, "band_gap_with_spin_orbit_eV": 0.0, "states_at_fermi_level_with_spin_orbit_per_eV_per_atom": 0.56, "dimensions_of_bonding": 3, "is_polar": false, "nearest_neighbours_Å": {"Rh–P": 2.34, "Ta–P": 2.57}, "neighbours": {"Ta": "5 P (1 at 2.57, 2 at 2.65 and 2 at 2.71 Å), 6 Rh at 2.85 to 2.94 Å and 4 Ta (2 at 3.04 and 2 at 3.38 Å)", "Rh": "4 P (1 at 2.34, 2 at 2.37 and 1 at 2.47 Å), 2 Rh at 2.80 Å and 6 Ta at 2.85 to 2.94 Å [RhP₄ tetrahedron, angles 97 to 118°]", "P": "4 Rh (1 at 2.34, 2 at 2.37 and 1 at 2.47 Å) and 5 Ta (1 at 2.57, 2 at 2.65 and 2 at 2.71 Å)"}, "lowest_mixture_of_other_formulas": [{"formula": "TaP", "space_group": "I4_1md", "share_of_atoms": 0.533, "formation_energy_eV_per_atom": -1.028, "structure_is_from": "the Materials Project"}, {"formula": "TaRh3", "space_group": "Pm-3m", "share_of_atoms": 0.267, "formation_energy_eV_per_atom": -0.649, "structure_is_from": "the Materials Project"}, {"formula": "Rh2P", "space_group": "Fm-3m", "share_of_atoms": 0.2, "formation_energy_eV_per_atom": -0.844, "structure_is_from": "the Materials Project"}], "energy_above_that_mixture_meV_per_atom": 32}, "measured": ["Measured: band gap 0 eV (C37 (Co2Si type), a metal, no gap)."], "structure": {"cell": {"a": 6.318, "b": 3.73, "c": 7.161}, "sites": [["Ta", "4c", 0.0302, 0.25, 0.1655], ["Rh", "4c", 0.1495, 0.25, 0.5629], ["P", "4c", 0.265, 0.25, 0.8729]], "relaxed_in": "r²SCAN", "before_relaxation": {"source": "a calculated one from the Materials Project", "space_group": "Pnma", "cell": {"a": 6.312, "b": 3.782, "c": 7.213}, "sites": [["Ta", "4c", 0.0306, 0.25, 0.1667], ["Rh", "4c", 0.1482, 0.25, 0.5644], ["P", "4c", 0.2622, 0.25, 0.8744]]}}, "notes_on_the_results": {"notes": ["A learned potential took the relaxation's first steps, and DFT finished it. Its relaxation looked for no distortion of lower symmetry, except any that an order of spins or orbitals brings. A separate calculation of its harmonic phonons, in the same method, gave an imaginary mode. That may mean that the crystal would distort at 0 K, but in a metal or a magnet it can also be only an error of that calculation. These values are for the structure as given.", "Through its 5 P, Ta shares edges with 6 Ta and 6 Rh, and corners with 8 Ta (Ta–P–Ta 136 to 140°) and 8 Rh. Through its 4 P, Rh shares edges with 6 Ta and 2 Rh, and corners with 8 Ta and 8 Rh (Rh–P–Rh 104 to 128°).", "The relaxed crystal is itself among the listed phases, one from the Materials Project, and the Materials Project or the COD lists a sample in its space group.", "No lower state came from starting with parallel or opposed spins."]}, "run_times": {"relaxation_and_ground_state": ["r²SCAN single point, 8 runs (12 atoms): from 9 s (192 k-points, light settings) to 30 s (200 k-points, spin-polarised, light settings) on 4 vCPUs (AMD EPYC), summing to 2.4 min.", "r²SCAN single point, 4 runs: from 7 s (12 atoms, 540 k-points) to 15 s (24 atoms, 96 k-points, spin-polarised, light settings) on 16 vCPUs (AMD EPYC), summing to 46 s.", "r²SCAN relaxation (12 atoms, 224 k-points, 7 steps): 11 s on 16 vCPUs (AMD EPYC).", "r²SCAN single point with band energies (12 atoms, 270 k-points, bands at 246 k-points): 10 s on 16 vCPUs (AMD EPYC).", "r²SCAN single point with density of states (12 atoms, 108 k-points, 864-point k-mesh for the density of states): 7 s on 16 vCPUs (AMD EPYC).", "r²SCAN+SOC single point with density of states (12 atoms, 108 k-points, 864-point k-mesh for the density of states): 23 s on 16 vCPUs (AMD EPYC).", "Together these used 35 vCPU-minutes."]}}